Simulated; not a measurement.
{"subject": "A step of wet etching: the Si–Si bond of SiH₂(SiH₃)–SiH₃, attacked in water by HO₂⁻, as an oxidant, with 2 further water molecules", "context": "The cluster is a free molecule that stands for one site of silicon, with no lattice to hold it. The etchant is met in the SC-1 clean. Clusters and etchants are crossed systematically, so this needn't be a workable etch, and one step's rate isn't a film's etch rate.", "cluster_smiles": "[SiH3][SiH2:1][SiH3:2]", "etchant_smiles": "[O-:3][OH:4]", "numbered_atoms": "1 is the centre, 2 leaves it, and 3 or an atom like it attacks, and parts from 4. Protons on N, O, S and halogens are free to move, so the names are of the starting forms.", "total_charge": -1, "method": {"search": "A learned potential (OrbMol-v2), with a correction for the solvent that we fitted to DFT, searched at random for the complexes, intermediates and saddles, with protons passing directly or by way of the other molecules. It kept only paths on which the named etchant breaks the named bond, though a water may bind the centre too, and which leave the cluster's other bonds whole. So an attack by another of the molecules, on another bond or on a capping group may be faster. Most of that search ran on a quicker network that we taught to copy the potential, which then refined the lowest. All structures are closed shells, so no path by way of radicals, or of the solid's own electrons and holes, was searched.", "structures_and_vibrations": "B3LYP-D4 in PySCF, in a C-PCM continuum of water with SMD's radii (but at least 2 Å for metals), then converged the lowest candidates, followed each saddle downhill to both its ends by relaxations in short steps, and gave the vibrations, by differences of its forces. Its basis is def2-SVP on H to F, and def2-TZVP on heavier atoms without the main groups' f functions, with diffuse functions on N, chalcogens and halogens. Every structure, vibration and energy here is from DFT or beyond. ", "energies": "Final energies are single points by PySCF, in the def2-TZVPD basis with density fitting, in SMD's continuum of water at 25 °C, with SMD18's radii for Br and I and at least 2 Å for each metal. Elements past Kr have def2's scalar-relativistic core potentials, and there is no other relativity, no spin–orbit coupling and no counterpoise correction. The second continuum is C-PCM, with 1.2 times the van der Waals radii (1.32 Å for H, and at least 2.4 Å for metals) and no surface tensions. The values in a vacuum are on the same structures. There most ions with two or more negative charges don't bind their last electrons, which only the basis holds in. CCSD(T) is a composite estimate of its basis limit in a vacuum, with ωB97M-V's solvation energy added: Hartree–Fock in quadruple zeta, MP2's correlation extrapolated from triple and quadruple zeta (both by PySCF), and Psi4's DLPNO-CCSD(T) less its local MP2 in triple zeta, with its normal cut-offs, but for a tight one on pairs and looser ones on triples. The bases are jun-cc-pV(n+d)Z for H, B to F and Al to Cl, cc-pwCVnZ for the d block, and aug-cc-pwCVnZ less its highest diffuse shell for the heavier p block, with core potentials from Cu on. The d block's outer cores and the heavier p block's d shells are correlated, and other cores are frozen. On 14 small reactions of ours, the local approximation was 0.014 eV (0.6% of their mean size) from canonical CCSD(T) on average, and at most 0.04 eV (3%), and bound every complex a little too weakly.", "charges_and_bond_orders": "Charges, Wiberg's bond orders (both in intrinsic atomic orbitals) and frontier levels are ωB97M-V's in SMD. Atoms are numbered by their lines in that point's own structure, and angles are in degrees.", "free_energies": "A free energy adds to each method's energy the zero-point and thermal terms of a rigid rotor and harmonic oscillator, with Grimme's free-rotor entropy for soft modes, at 1 mol/L. Each state is the lowest arrangement that was found for it, with no symmetry number or entropy of conformers, so values are for one bond. Changes of conformer and of hydrogen bonds, the moves of protons away from an intermediate's centre or within the reactants' and products' complexes, and a metal's uptake of water are all taken to be fast.", "barriers_and_rates": "The barrier is the largest rise in free energy along the path, from the separate reactants, their complex, or any intermediate that is reached before that rise's top. B3LYP-D4, with estimated thermal terms, judges which minima off the path are so reached. But where such a minimum seemed deep enough to raise the barrier, and its way in lay within about 30 kJ/mol of that top, ωB97M-V at 25 °C settles it for all methods. Every method's barrier is along the path that is lowest by ωB97M-V, which needn't be its own lowest. Rates are Eyring's, with no tunnelling or recrossing. The continuum is that of pure water at 25 °C at every temperature, which is a rough stand-in for a hot or concentrated bath, and its own entropy is counted in the energy. Bringing molecules together costs a gas's entropy here, so a barrier from the separate reactants probably grows too fast with temperature, by roughly 15 kJ/mol in 100 K, and these rates give no reliable activation energy."}, "known_errors": "These calculations missed their check against measurements, in every method. On 31 measured rates of molecules in water, ωB97M-V's barriers are 13 kJ/mol (17%) off on average, which is over a hundredfold in rate. It orders 49 of 53 clearly different pairs of molecules' rates rightly, but its differences are about as far off as the measured ones are large. Against 19 etch rates of Si, Ge and their compounds, each taken as one site's barrier, it's 27 kJ/mol (30%) off, and orders only 16 of 21 clear pairs rightly, so it doesn't predict selectivities. Its 22 activation energies are 30 kJ/mol (51%) too low on average. No molecule tested an oxidation, fluoride's attack on Si, or any bond of Si or Ge but Si–O, and nothing tested HfO₂, ZrO₂, a low-k film or any III–V compound but AlN. For Si–Si and Si–H bonds, ωB97M-V's barriers are 4 kJ/mol (5%) off on average against five etch rates of silicon, in baths with no oxidant. In our oxidations by peroxides, ωB97M-V is on average 14 kJ/mol (about 12% of the barrier) above CCSD(T) at 100 highest saddles whose O–O is over 1.7 Å, by up to 49, but on average level with it at 292 shorter ones. So a barrier with a long O–O is probably too high, and its choice between two mechanisms with unlike O–O lengths is unreliable. The products' complex is the lowest oxidised form that was found, which may lie further steps beyond the last saddle. In our own tests, three new searches in place of the one, with an earlier and less thorough way of following them up, moved 102 barriers by 4 kJ/mol (6%) on average, 13 of them by over 10, and by at most 26. Converging and vibrating the structures again in a triple-zeta basis on every atom moved 21 smaller cases' barriers by 1.2 kJ/mol (1.4%) on average, and by at most 4. The forces leave out the grid's response. Adding it, on a finer grid, moved 34 structures' free energies by 0.3 kJ/mol on average (0.4% of a typical barrier), and by at most 3.", "separate_reactants": {"about": "The zero of every level is the cluster alone at 1 mol/L, and the etchant together with its waters at 1 mol/L, each in the continuum.", "cluster": {"centre": "Si2", "centre's_charge": 0.2, "centre's_neighbours": [{"atoms": "Si2–Si3", "group": "SiH₃, which leaves", "length_ang": 2.348, "bond_order": 1.01, "charge": 0.4}, {"atoms": "Si2–Si1", "group": "SiH₃", "length_ang": 2.347, "bond_order": 1.01, "charge": 0.4, "angle_from_the_leaving_atom": 111}, {"atoms": "Si2–H7", "group": "H", "length_ang": 1.489, "bond_order": 0.96, "charge": -0.11, "angle_from_the_leaving_atom": 110}, {"atoms": "Si2–H8", "group": "H", "length_ang": 1.489, "bond_order": 0.96, "charge": -0.11, "angle_from_the_leaving_atom": 110}], "highest_filled_eV": -9.796, "lowest_empty_eV": 1.121}, "etchant_with_its_waters": {"molecules": "HO₂⁻ + 2 H₂O", "highest_filled_eV": -8.698}}, "mechanism": "oxidation in several steps", "lowest_path_found": [{"point": "the reactants' complex", "molecules": "Si₃H₈ + HO₂⁻ + 2 H₂O", "free_energy_at_25_C_kJ_per_mol": {"ωB97M-V": 29.5, "PBE0-D3(BJ)": 34.2, "r²SCAN-D4": 30.0, "LC-ωPBE-D3(BJ)": 34.4, "CCSD(T)": 33.5, "ωB97M-V in C-PCM": 27.7}, "energy_without_thermal_terms_by_ωB97M-V_kJ_per_mol": -28.3, "centre": "Si2", "centre's_charge": 0.22, "centre's_neighbours": [{"atoms": "Si2–Si3", "group": "SiH₃, which leaves", "length_ang": 2.338, "bond_order": 1.0, "charge": 0.41}, {"atoms": "Si2–Si1", "group": "SiH₃", "length_ang": 2.34, "bond_order": 1.0, "charge": 0.4, "angle_from_the_leaving_atom": 111}, {"atoms": "Si2–H11", "group": "H", "length_ang": 1.499, "bond_order": 0.92, "charge": -0.15, "angle_from_the_leaving_atom": 109}, {"atoms": "Si2–H12", "group": "H", "length_ang": 1.486, "bond_order": 0.96, "charge": -0.12, "angle_from_the_leaving_atom": 111}]}, {"point": "saddle 1", "what": "Between the two ends of its descents, Si3–O4 forms.", "unstable_mode_per_cm": "25i", "that_mode_mostly_changes": ["Si3–O4"], "free_energy_at_25_C_kJ_per_mol": {"ωB97M-V": 32.7, "PBE0-D3(BJ)": 36.0, "r²SCAN-D4": 32.4, "LC-ωPBE-D3(BJ)": 38.1, "CCSD(T)": 36.6, "ωB97M-V in C-PCM": 29.4}, "energy_without_thermal_terms_by_ωB97M-V_kJ_per_mol": -24.9, "centre": "Si2", "centre's_charge": 0.2, "centre's_neighbours": [{"atoms": "Si2–Si3", "group": "SiH₃, which leaves", "length_ang": 2.337, "bond_order": 1.0, "charge": 0.43}, {"atoms": "Si2–Si1", "group": "SiH₃", "length_ang": 2.345, "bond_order": 1.01, "charge": 0.4, "angle_from_the_leaving_atom": 110}, {"atoms": "Si2–H11", "group": "H", "length_ang": 1.491, "bond_order": 0.95, "charge": -0.13, "angle_from_the_leaving_atom": 113}, {"atoms": "Si2–H12", "group": "H", "length_ang": 1.494, "bond_order": 0.94, "charge": -0.13, "angle_from_the_leaving_atom": 112}], "other_changing_bonds": [{"atoms": "Si3–O4", "length_ang": 2.519, "bond_order": 0.11}], "other_imaginary_modes_counted_as_real_per_cm": ["40i"]}, {"point": "intermediate 1", "what": "an intermediate with the bond whole", "molecules": "Si₃H₉O₂⁻ + 2 H₂O", "free_energy_at_25_C_kJ_per_mol": {"ωB97M-V": 24.2, "PBE0-D3(BJ)": 27.0, "r²SCAN-D4": 20.0, "LC-ωPBE-D3(BJ)": 35.1, "CCSD(T)": 29.4, "ωB97M-V in C-PCM": 16.4}, "energy_without_thermal_terms_by_ωB97M-V_kJ_per_mol": -44.4, "centre": "Si2", "centre's_charge": 0.13, "centre's_neighbours": [{"atoms": "Si2–Si3", "group": "SiH₃(O), which leaves", "length_ang": 2.374, "bond_order": 0.91, "charge": 0.56}, {"atoms": "Si2–Si1", "group": "SiH₃", "length_ang": 2.347, "bond_order": 1.01, "charge": 0.38, "angle_from_the_leaving_atom": 107}, {"atoms": "Si2–H11", "group": "H", "length_ang": 1.494, "bond_order": 0.95, "charge": -0.13, "angle_from_the_leaving_atom": 109}, {"atoms": "Si2–H12", "group": "H", "length_ang": 1.495, "bond_order": 0.94, "charge": -0.14, "angle_from_the_leaving_atom": 121}]}, {"point": "saddle 2", "what": "Between the two ends of its descents, Si2–O5 forms, Si2–Si3 breaks, O4–O5 breaks and H18 moves from O6 to O4.", "unstable_mode_per_cm": "528i", "that_mode_mostly_changes": ["O4–O5", "Si2–O5"], "free_energy_at_25_C_kJ_per_mol": {"ωB97M-V": 57.7, "PBE0-D3(BJ)": 51.3, "r²SCAN-D4": 20.5, "LC-ωPBE-D3(BJ)": 86.5, "CCSD(T)": 49.3, "ωB97M-V in C-PCM": 46.5}, "energy_without_thermal_terms_by_ωB97M-V_kJ_per_mol": -1.7, "centre": "Si2", "centre's_charge": 0.16, "centre's_neighbours": [{"atoms": "Si2–Si3", "group": "SiH₃(O), which leaves", "length_ang": 2.465, "bond_order": 0.69, "charge": 0.66}, {"atoms": "Si2–Si1", "group": "SiH₃", "length_ang": 2.346, "bond_order": 1.01, "charge": 0.38, "angle_from_the_leaving_atom": 104}, {"atoms": "Si2–O5", "group": "O(O)(Si)", "length_ang": 2.507, "bond_order": 0.19, "charge": -0.59, "hydrogen_bonds_accepted": 1, "angle_from_the_leaving_atom": 42}, {"atoms": "Si2–H11", "group": "H", "length_ang": 1.491, "bond_order": 0.94, "charge": -0.14, "angle_from_the_leaving_atom": 126}, {"atoms": "Si2–H12", "group": "H", "length_ang": 1.497, "bond_order": 0.93, "charge": -0.14, "angle_from_the_leaving_atom": 105}], "other_changing_bonds": [{"atoms": "O4–O5", "length_ang": 1.654, "bond_order": 0.77}]}, {"point": "the products' complex", "molecules": "Si₂H₆O + SiH₃O⁻ + 2 H₂O", "free_energy_at_25_C_kJ_per_mol": {"ωB97M-V": -492.1, "PBE0-D3(BJ)": -469.9, "r²SCAN-D4": -484.8, "LC-ωPBE-D3(BJ)": -480.7, "CCSD(T)": -498.3, "ωB97M-V in C-PCM": -499.6}, "energy_without_thermal_terms_by_ωB97M-V_kJ_per_mol": -549.7, "centre": "Si2", "centre's_charge": 0.87, "centre's_neighbours": [{"atoms": "Si2–Si3", "group": "SiH₃(O), which leaves", "length_ang": 4.519, "bond_order": 0, "charge": 1.0}, {"atoms": "Si2–Si1", "group": "SiH₃", "length_ang": 2.355, "bond_order": 0.96, "charge": 0.32}, {"atoms": "Si2–O5", "group": "OH", "length_ang": 1.647, "bond_order": 0.79, "charge": -0.96, "hydrogen_bonds_accepted": 0}, {"atoms": "Si2–H11", "group": "H", "length_ang": 1.488, "bond_order": 0.92, "charge": -0.17}, {"atoms": "Si2–H12", "group": "H", "length_ang": 1.492, "bond_order": 0.89, "charge": -0.19}], "imaginary_modes_counted_as_real_per_cm": ["19i"]}], "barrier": {"at_25_C_kJ_per_mol": {"ωB97M-V": 57.7, "PBE0-D3(BJ)": 51.3, "r²SCAN-D4": 32.4, "LC-ωPBE-D3(BJ)": 86.5, "CCSD(T)": 49.3, "ωB97M-V in C-PCM": 46.5}, "range_over_the_methods_kJ_per_mol": 54.1, "that_range_as_percent_of_ωB97M-V's_barrier": 94, "by_ωB97M-V_it_runs": "from the separate reactants to saddle 2", "its_parts_by_ωB97M-V_kJ_per_mol": {"energy_in_a_vacuum": -84.9, "the_continuum": 83.2, "zero_point_energy": 7.6, "thermal_enthalpy": -1.2, "minus_T_times_entropy": 53.0}, "the_same_rise_by_the_structures'_B3LYP-D4_kJ_per_mol": 61.8}, "rates": [{"celsius": 25, "barrier_by_ωB97M-V_kJ_per_mol": 57.7, "log10_of_the_rate_per_second_with_1_mol_per_L_of_etchant": {"ωB97M-V": 2.7, "PBE0-D3(BJ)": 3.8, "r²SCAN-D4": 7.1, "LC-ωPBE-D3(BJ)": -2.4, "CCSD(T)": 4.2, "ωB97M-V in C-PCM": 4.6}, "log10_of_the_dilute_rate_constant_from_the_separate_reactants_by_ωB97M-V_L_per_mol_s": 2.7}, {"celsius": 80, "barrier_by_ωB97M-V_kJ_per_mol": 67.3, "log10_of_the_rate_per_second_with_1_mol_per_L_of_etchant": {"ωB97M-V": 2.9, "PBE0-D3(BJ)": 3.9, "r²SCAN-D4": 6.7, "LC-ωPBE-D3(BJ)": -1.4, "CCSD(T)": 4.2, "ωB97M-V in C-PCM": 4.6}}], "another_path": {"mechanism": "oxidation in several steps", "points": ["the reactants' complex", {"point": "saddle 3", "what": "Between the two ends of its descents, Si2–O4 forms.", "unstable_mode_per_cm": "77i", "that_mode_mostly_changes": ["Si2–O4"], "free_energy_at_25_C_kJ_per_mol": {"ωB97M-V": 30.3, "PBE0-D3(BJ)": 35.1, "r²SCAN-D4": 30.0, "LC-ωPBE-D3(BJ)": 37.0, "CCSD(T)": 36.3, "ωB97M-V in C-PCM": 24.4}, "energy_without_thermal_terms_by_ωB97M-V_kJ_per_mol": -27.2, "centre": "Si2", "centre's_charge": 0.29, "centre's_neighbours": [{"atoms": "Si2–Si3", "group": "SiH₃, which leaves", "length_ang": 2.342, "bond_order": 0.99, "charge": 0.38}, {"atoms": "Si2–Si1", "group": "SiH₃", "length_ang": 2.347, "bond_order": 0.98, "charge": 0.37, "angle_from_the_leaving_atom": 115}, {"atoms": "Si2–O4", "group": "O(O)", "length_ang": 2.251, "bond_order": 0.18, "charge": -0.54, "hydrogen_bonds_accepted": 2, "angle_from_the_leaving_atom": 82}, {"atoms": "Si2–H11", "group": "H", "length_ang": 1.534, "bond_order": 0.83, "charge": -0.23, "angle_from_the_leaving_atom": 100}, {"atoms": "Si2–H12", "group": "H", "length_ang": 1.487, "bond_order": 0.94, "charge": -0.13, "angle_from_the_leaving_atom": 118}]}, {"point": "intermediate 2", "what": "an adduct", "molecules": "Si₃H₉O₂⁻ + 2 H₂O", "free_energy_at_25_C_kJ_per_mol": {"ωB97M-V": 26.3, "PBE0-D3(BJ)": 30.6, "r²SCAN-D4": 23.1, "LC-ωPBE-D3(BJ)": 38.3, "CCSD(T)": 32.6, "ωB97M-V in C-PCM": 17.5}, "energy_without_thermal_terms_by_ωB97M-V_kJ_per_mol": -40.5, "centre": "Si2", "centre's_charge": 0.41, "centre's_neighbours": [{"atoms": "Si2–Si3", "group": "SiH₃, which leaves", "length_ang": 2.361, "bond_order": 0.93, "charge": 0.33}, {"atoms": "Si2–Si1", "group": "SiH₃", "length_ang": 2.347, "bond_order": 0.96, "charge": 0.33, "angle_from_the_leaving_atom": 119}, {"atoms": "Si2–O4", "group": "O(O)", "length_ang": 1.9, "bond_order": 0.36, "charge": -0.58, "hydrogen_bonds_accepted": 1, "angle_from_the_leaving_atom": 87}, {"atoms": "Si2–H11", "group": "H", "length_ang": 1.497, "bond_order": 0.9, "charge": -0.17, "angle_from_the_leaving_atom": 123}, {"atoms": "Si2–H12", "group": "H", "length_ang": 1.585, "bond_order": 0.73, "charge": -0.29, "angle_from_the_leaving_atom": 87}]}, {"point": "saddle 4", "what": "Between the two ends of its descents, Si3–O4 forms, Si2–Si3 breaks, O4–O5 breaks and H18 moves from O6 to O5.", "unstable_mode_per_cm": "502i", "that_mode_mostly_changes": ["O4–O5", "Si3–O4"], "free_energy_at_25_C_kJ_per_mol": {"ωB97M-V": 58.0, "PBE0-D3(BJ)": 51.4, "r²SCAN-D4": 23.5, "LC-ωPBE-D3(BJ)": 84.9, "CCSD(T)": 50.8, "ωB97M-V in C-PCM": 49.1}, "energy_without_thermal_terms_by_ωB97M-V_kJ_per_mol": -2.2, "centre": "Si2", "centre's_charge": 0.52, "centre's_neighbours": [{"atoms": "Si2–Si3", "group": "SiH₃, which leaves", "length_ang": 2.47, "bond_order": 0.68, "charge": 0.31}, {"atoms": "Si2–Si1", "group": "SiH₃", "length_ang": 2.349, "bond_order": 0.97, "charge": 0.33, "angle_from_the_leaving_atom": 106}, {"atoms": "Si2–O4", "group": "O(O)", "length_ang": 1.778, "bond_order": 0.51, "charge": -0.58, "hydrogen_bonds_accepted": 1, "angle_from_the_leaving_atom": 71}, {"atoms": "Si2–H11", "group": "H", "length_ang": 1.534, "bond_order": 0.81, "charge": -0.22, "angle_from_the_leaving_atom": 86}, {"atoms": "Si2–H12", "group": "H", "length_ang": 1.52, "bond_order": 0.82, "charge": -0.21, "angle_from_the_leaving_atom": 147}], "other_changing_bonds": [{"atoms": "Si3–O4", "length_ang": 2.534, "bond_order": 0.18}, {"atoms": "O4–O5", "length_ang": 1.63, "bond_order": 0.8}]}, "the products' complex"], "barrier_at_25_C_kJ_per_mol": {"ωB97M-V": 58.0, "PBE0-D3(BJ)": 51.4, "r²SCAN-D4": 30.0, "LC-ωPBE-D3(BJ)": 84.9, "CCSD(T)": 50.8, "ωB97M-V in C-PCM": 49.1}}, "net_reaction": {"about": "That bond's reaction with the neutral reagent, between separate molecules in the continuum with no explicit water, each at 1 mol/L but for water, which is pure. The path's own products may differ from these, as by taking up water. Against eight measured equilibria, ωB97M-V's net reactions are 28 kJ/mol (109%) too favourable for the four in which HF replaces a borate's OH, and 6 (47%) off on average for the rest.", "smiles": "OO + [SiH3][SiH2][SiH3] >> O + [SiH3]O[SiH2][SiH3]", "free_energy_at_25_C_kJ_per_mol": {"ωB97M-V": -490.0, "PBE0-D3(BJ)": -463.2, "r²SCAN-D4": -476.5, "LC-ωPBE-D3(BJ)": -479.0, "CCSD(T)": -498.5, "ωB97M-V in C-PCM": -492.0}, "energy_without_thermal_terms_by_ωB97M-V_kJ_per_mol": -505.6}, "starts_in_the_search": 8228, "doubts": ["Some of these results are doubtful; see the notes after them."], "series": ["Si–SiH₃, with H or SiH₃ on the centre, in which what changes is the number of SiH₃ groups on the centre", "Si(SiH₃)–SiH₃, with H or OH on the centre, in which what changes is the number of OH groups on the centre", "Si(SiH₃)–SiH₃, with H or F on the centre, in which what changes is the number of F groups on the centre", "MH₂ with two M′H₃ groups, one of which leaves, in which what changes is the elements M and M′", "SiH₂(SiH₃)–SiH₃ with each etchant"], "structures_ang": {"the separate cluster": ["Si 0.111 -1.782 0.814", "Si -0.860 0.305 0.353", "Si 0.521 1.559 -1.073", "H 0.327 -2.533 -0.451", "H 1.427 -1.596 1.481", "H -0.759 -2.597 1.703", "H -2.189 0.105 -0.289", "H -1.071 1.049 1.626", "H -0.070 2.893 -1.359", "H 0.709 0.839 -2.360", "H 1.854 1.757 -0.445"], "the reactants' complex": ["Si 1.485 -1.909 0.199", "Si 1.561 0.216 -0.778", "Si 1.147 1.876 0.815", "O -1.057 -0.079 0.106", "O -1.600 -0.376 1.432", "O -2.500 1.912 -0.753", "O -2.151 -1.876 -1.437", "H 2.834 -2.545 0.231", "H 0.592 -2.831 -0.552", "H 1.012 -1.836 1.606", "H 2.926 0.430 -1.361", "H 0.624 0.322 -1.926", "H 0.628 1.292 2.081", "H 2.393 2.614 1.179", "H 0.175 2.890 0.328", "H -0.869 -0.117 2.020", "H -1.920 1.154 -0.404", "H -1.998 2.715 -0.556", "H -1.705 -1.200 -0.827", "H -1.576 -2.654 -1.404"], "saddle 1": ["Si -1.662 2.203 0.554", "Si -1.327 0.091 1.517", "Si -1.279 -1.545 -0.152", "O 1.051 -0.592 -0.220", "O 1.914 -1.114 0.836", "O 2.270 1.631 -0.886", "O 1.849 -2.039 -2.266", "H -2.933 2.204 -0.221", "H -0.559 2.556 -0.379", "H -1.756 3.275 1.583", "H -0.087 0.115 2.345", "H -2.452 -0.132 2.474", "H -0.461 -2.748 0.136", "H -2.688 -2.087 -0.182", "H -1.108 -1.004 -1.523", "H 1.510 -0.746 1.642", "H 1.654 2.353 -0.696", "H 1.769 0.792 -0.623", "H 1.549 -1.478 -1.482", "H 2.748 -1.734 -2.457"], "intermediate 1": ["Si 1.629 -0.517 -2.330", "Si 0.306 1.311 -1.686", "Si -1.606 0.446 -0.576", "O -1.655 0.904 2.184", "O -0.816 1.148 1.006", "O 1.474 -0.049 1.805", "O -0.495 -1.490 3.064", "H 0.803 -1.580 -2.968", "H 2.276 -1.123 -1.130", "H 2.717 -0.166 -3.286", "H -0.135 1.993 -2.940", "H 1.221 2.266 -0.989", "H -2.842 1.257 -0.332", "H -2.095 -0.075 -1.974", "H -1.600 -0.927 0.028", "H -1.339 0.023 2.502", "H 1.906 -0.473 1.048", "H 0.695 0.443 1.423", "H 0.331 -1.156 2.636", "H -0.775 -2.238 2.514"], "saddle 2": ["Si -0.115 3.422 -1.196", "Si 0.506 1.177 -1.477", "Si -1.267 -0.101 -0.336", "O 0.108 -0.787 2.163", "O 0.209 -0.081 0.671", "O 0.118 -3.467 1.681", "O 1.943 -2.162 -0.120", "H 0.602 4.359 -2.106", "H 0.160 3.861 0.200", "H -1.574 3.598 -1.439", "H 1.970 1.085 -1.210", "H 0.336 0.849 -2.929", "H -2.167 0.361 -1.498", "H -1.402 -1.575 -0.543", "H -2.172 0.366 0.770", "H -0.686 -0.333 2.499", "H 0.506 -3.884 2.464", "H 0.029 -2.509 1.921", "H 1.467 -2.831 0.413", "H 1.427 -1.348 0.073"], "the products' complex": ["Si -1.222 1.977 1.416", "Si -1.980 -0.252 1.460", "Si 0.796 0.691 -1.979", "O 0.564 -0.589 -1.022", "O -1.710 -1.037 0.038", "O 1.886 -0.747 1.284", "O 1.346 -3.020 -1.757", "H 0.243 2.050 1.162", "H -1.493 2.631 2.727", "H -1.911 2.764 0.358", "H -3.447 -0.271 1.709", "H -1.333 -0.948 2.611", "H 1.100 0.303 -3.391", "H 1.935 1.546 -1.524", "H -0.404 1.582 -2.032", "H -0.802 -0.870 -0.413", "H 1.783 0.114 1.713", "H 1.396 -0.656 0.417", "H 2.183 -3.170 -1.294", "H 1.069 -2.097 -1.486"], "saddle 3": ["Si -1.735 -0.600 -1.246", "Si -0.720 -1.130 0.802", "Si -0.552 0.657 2.307", "O 1.048 -0.107 -0.142", "O 2.299 -0.360 0.562", "O 1.097 2.483 -0.713", "O 1.610 -1.418 -2.395", "H -3.109 -0.090 -0.967", "H -1.048 0.428 -2.071", "H -1.898 -1.816 -2.095", "H -1.939 -1.851 1.393", "H 0.264 -2.240 0.911", "H -1.158 1.882 1.712", "H 0.863 0.998 2.636", "H -1.244 0.422 3.606", "H 2.195 0.154 1.383", "H 1.057 1.504 -0.498", "H 0.217 2.817 -0.490", "H 1.368 -0.830 -3.125", "H 1.385 -0.902 -1.568"], "intermediate 2": ["Si -0.820 -1.257 1.528", "Si 1.212 -1.077 0.367", "Si 2.529 0.859 0.670", "O 0.505 -0.229 -1.179", "O -0.399 -1.112 -1.921", "O -0.889 2.018 -0.664", "O -2.781 0.349 -1.741", "H -1.067 -2.668 1.956", "H -0.722 -0.468 2.794", "H -2.073 -0.804 0.855", "H 1.645 -2.240 -0.472", "H 1.922 -1.656 1.661", "H 2.376 2.025 -0.250", "H 3.976 0.489 0.627", "H 2.283 1.377 2.049", "H -0.294 1.241 -0.857", "H -2.258 1.084 -1.338", "H -0.571 2.731 -1.236", "H -3.303 -0.010 -1.007", "H -1.270 -0.652 -1.843"], "saddle 4": ["Si 1.966 -0.870 0.285", "Si -0.309 -1.449 0.210", "Si -1.011 -1.194 -2.144", "O -1.321 0.005 0.066", "O -1.658 0.817 1.438", "O 0.326 2.649 1.836", "O -0.040 2.313 -0.994", "H 2.736 -1.764 1.201", "H 2.206 0.523 0.760", "H 2.610 -0.977 -1.056", "H -0.176 -2.945 -0.100", "H -0.740 -1.651 1.653", "H -2.340 -1.846 -2.351", "H -1.077 0.111 -2.865", "H -0.030 -2.029 -2.910", "H -1.654 0.068 2.064", "H 1.152 2.179 2.023", "H -0.358 1.936 1.767", "H -0.509 1.482 -0.769", "H 0.228 2.641 -0.113"]}, "notes_on_the_results": {"doubts": ["For saddle 1: the surface is so flat that the vibrations don't confirm it as a saddle."]}, "run_times": ["search by a learned potential (OrbMol-v2) plus a model of solvation, 4 runs (9 to 20 atoms): 46 to 1,092 s each on 16 vCPUs (AMD EPYC).", "convergence of saddles, with the descents to their ends, by B3LYP-D4 in C-PCM water, in PySCF, 4 runs (20 atoms): 364 to 598 s each on 8 vCPUs (AMD EPYC).", "relaxation of the lowest candidates by B3LYP-D4 in C-PCM water, in PySCF, 4 runs (20 atoms): 196 to 256 s each on 8 vCPUs (AMD EPYC).", "vibrations by B3LYP-D4 in C-PCM water, in PySCF, 8 runs (20 atoms): 224 to 380 s each on 16 vCPUs (AMD EPYC, Intel Xeon).", "relaxation of the lowest candidates by B3LYP-D4 in C-PCM water, in PySCF, 5 runs (3 to 12 atoms): 17 to 123 s each on 4 vCPUs (AMD EPYC).", "vibrations by B3LYP-D4 in C-PCM water, in PySCF, 5 runs (3 to 12 atoms): 7 to 183 s each on 4 vCPUs (AMD EPYC).", "search by a learned potential (OrbMol-v2) plus a model of solvation, 2 runs (3 to 4 atoms): 10 to 60 s each on 4 vCPUs (AMD EPYC).", "def2-TZVPD single points in PySCF, in four functionals in SMD water, and in ωB97M-V also in C-PCM and a vacuum, 13 runs (3 to 20 atoms): 18 to 537 s each on 4 vCPUs (AMD EPYC, Intel Xeon)."]}